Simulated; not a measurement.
{"formula": "C5H4N2O7U", "space_group": "P2_1/c", "property": "band gap", "method": {"name": "HSE06, without phonons or spin–orbit coupling, but for the values that name the coupling", "program": "dft", "known_error": ""}, "notes": ["The change that spin–orbit coupling makes to the gap is from HSE06 made self-consistent with it.", "HSE06's band edges weren't searched for again with the coupling, so its gap with that may really be narrower.", "Coordinates of k are in the reciprocal axes of the conventional cell."], "caution": "The crystal's structure or ground state is in some doubt; see the notes after the results.", "structure": {"cell": {"a": 6.858, "b": 11.268, "c": 10.352, "beta": 91.11}, "sites": [["U", "4e", 0.2489, 0.1467, 0.1743], ["C", "4e", 0.0348, 0.0679, 0.699], ["C", "4e", 0.1257, 0.5372, 0.1433], ["C", "4e", 0.2577, 0.552, 0.0441], ["C", "4e", 0.2835, 0.6737, 0.0375], ["C", "4e", 0.4192, 0.7423, 0.9593], ["O", "4e", 0.0912, 0.1695, 0.6673], ["O", "4e", 0.1028, 0.5488, 0.7238], ["O", "4e", 0.1444, 0.1218, 0.0195], ["O", "4e", 0.3385, 0.1703, 0.3341], ["O", "4e", 0.4489, 0.6493, 0.4803], ["O", "4e", 0.4854, 0.5163, 0.6931], ["O", "4e", 0.4879, 0.1888, 0.6281], ["N", "4e", 0.0733, 0.6421, 0.1934], ["N", "4e", 0.1708, 0.7235, 0.1287], ["H", "4e", 0.1526, 0.6877, 0.6509], ["H", "4e", 0.3248, 0.0161, 0.487], ["H", "4e", 0.4844, 0.5682, 0.6167], ["H", "4e", 0.5192, 0.0702, 0.7326]], "relaxed_in": "r²SCAN+rVV10", "starting_structure": "a measured one from the Crystallography Open Database"}, "values": {"band_gap_eV": 4.22, "gap_type": "indirect, but nearly direct", "valence_top_at": "zone-boundary point k = (0.5, 0, 0)", "conduction_bottom_at": "Γ", "least_direct_gap_eV": 4.24, "least_direct_gap_at": "zone-boundary point k = (0.5, 0, 0)", "band_gap_with_spin_orbit_eV": 4.02, "gap_type_with_spin_orbit": "direct, or nearly so", "least_direct_gap_with_spin_orbit_eV": 4.02}, "ground_state": {"method": "r²SCAN+rVV10", "program": "dft", "energy_above_hull_meV_per_atom": 148, "band_gap_eV": 2.72, "band_gap_with_spin_orbit_eV": 2.47, "magnetic_order": "none"}, "notes_on_the_results": {"notes": ["A uranyl group also absorbs light from about 2.5 eV (Skrodzki et al., 2018, Sci. Rep. 8, 11629), by an excitation within the group, which a band gap leaves out.", "The remaining notes are on the crystal's structure and ground state.", "The ground state's band edges weren't searched for again with spin–orbit coupling, so its gap with that may be too wide."]}, "run_times": {"this_property": ["HSE06 single point with band energies, 2 runs (76 atoms): 3.1 min (6 k-points, bands at 2 k-points) and 8.6 min (12 k-points, bands at 6 k-points) on 32 vCPUs (Intel Xeon).", "HSE06+SOC single point with band energies (76 atoms, 6 k-points, bands at 2 k-points): 43 min on 32 vCPUs (Intel Xeon).", "Together these used 29 vCPU-hours."]}}